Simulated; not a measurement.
{"formula": "Ag4CdCl8", "space_group": "R-3", "property": "magnetic ground state among collinear orders", "method": {"name": "r²SCAN+rVV10", "program": "dft", "known_error": "On oxides and halides that come out as metals without a U in our tests, it told rightly whether a magnet has a net moment or is an antiferromagnet in 25 of 44, and gave moments to 32 of 38 that have no magnetic order. Its competing phases and elements may have used any of our builds. Put on one zero, their energies agreed within 0.13 meV per atom in nine of ten, but about one magnetic run in fifty ended in another state."}, "notes": ["The moments are spins alone, and a site's is that within a sphere whose radius is about 0.4 of its atom's shortest bond.", "A label such as Ag2 counts that element's sites, in the structure's order.", "Without a U, r²SCAN+rVV10 can turn an insulating oxide or halide with moments into a metal.", "r²SCAN+rVV10 can give a metal moments that are too large, or that the real one lacks, and can choose the wrong order."], "caution": "Some of these results are doubtful; see the notes after them.", "structure": {"cell": {"a": 7.624, "c": 18.218}, "sites": [["Ag", "3a", 0, 0, 0], ["Ag", "9e", 0.5, 0, 0], ["Cd", "3b", 0, 0, 0.5], ["Cl", "6c", 0, 0, 0.2623], ["Cl", "18f", 0.002, 0.4658, 0.2462]], "relaxed_in": "r²SCAN+rVV10", "starting_structure": "a calculated one from the Alexandria database"}, "values": {"magnetic_order": "ferromagnetic", "kind_of_order_is_decided_in_this_method": true, "net_moment_μB_per_formula_unit": 2.0, "magnetisation_T": 0.076, "site_moments_μB": {"Ag2": 0.28, "Cl2": 0.09, "Cl1": 0.25}, "spin_polarisation_at_fermi_level_percent": -100, "whole_band_gap_of_the_insulating_spin_eV": 2.25, "list_of_orders": [{"order": "parallel spins", "energy_meV_per_magnetic_atom": 0}, {"order": "spins opposed in none of the Ag2–Ag2 pairs at 3.81 Å, all at 6.46 Å and none at 6.60 Å", "energy_meV_per_magnetic_atom": 8.5}, {"order": "spins opposed in 1/3 of the Ag2–Ag2 pairs at 3.81 Å, 2/3 at 6.46 Å and 2/3 at 6.60 Å", "energy_meV_per_magnetic_atom": 10.7}, {"order": "spins opposed in 2/3 of the Ag2–Ag2 pairs at 3.81 Å, 2/3 at 6.46 Å and 2/3 at 6.60 Å", "energy_meV_per_magnetic_atom": 13.4}]}, "ground_state": {"method": "r²SCAN+rVV10", "program": "dft", "energy_above_hull_meV_per_atom": 50}, "notes_on_the_results": {"notes": ["By their coarse meshes of k-points, the list's energies can be several meV off.", "The polarisation is averaged over about 0.1 eV, and is negative since it favours the minority spin.", "The crystal's relaxation began in space group P-1 with 13 atoms in the primitive cell, and ended within 0.03 Å of the higher symmetry of space group R-3.", "This is the lowest state found from 15 collinear starts. The list's distances and energies, per magnetic atom, are from rougher runs with fewer k-points, on the structure relaxed from parallel spins. With the two compared states relaxed and with the full k-points, the best other state lies 8.7 meV per magnetic atom higher. The list leaves out further states, from +16.9 up. The atoms that count as magnetic here are 3/4 of the Ag.", "It is a half-metal, with its gap in the majority spin."]}}